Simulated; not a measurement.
{"formula": "NaCuZr2F11", "space_group": "P-1", "property": "shifts of the vibrations at Γ with pressure", "method": {"name": "harmonic modes at Γ, from force constants by displacements in r²SCAN, in cells with 2% less and more volume, with the shape and atoms relaxed, in the same magnetic order", "program": "The DFT code, with our own scripts for the modes and their slopes", "known_error": "We haven't tested a magnet's slopes against measurement, but in 14 insulators without moments, half of 62 measured slopes, all under 10 cm⁻¹ per GPa, were met within 0.4."}, "notes": ["A Grüneisen parameter is −d ln ν/d ln V, and a slope is that times the frequency over the bulk modulus, both at zero pressure and 0 K.", "Under 50 cm⁻¹ neither a Grüneisen parameter nor a slope counts as a value, since a small error in the forces can change them much.", "In our tests, two codes' Grüneisen parameters differed by up to 0.15 for lines above 170 cm⁻¹, and mostly by up to 0.4 for those from 90 to 150, and none under 90 was compared. For a line near 90 cm⁻¹ that pressure softens fast, they were −5.9 and −4.4.", "Polar modes are taken at their transverse frequencies.", "The cell's angles change too, so the axes' changes needn't add up to the volume's.", "The remaining notes are on the crystal's structure and ground state.", "r²SCAN can choose the wrong magnetic order, or give one to a crystal that really has none."], "caution": "The crystal's structure or ground state is in some doubt; see the notes after the results.", "structure": {"cell": {"a": 5.426, "b": 5.776, "c": 7.657, "alpha": 110.5, "beta": 96.31, "gamma": 106.27}, "sites": [["Na", "1a", 0, 0, 0], ["Cu", "1g", 0, 0.5, 0.5], ["Zr", "2i", 0.4853, 0.2679, 0.7636], ["F", "1f", 0.5, 0, 0.5], ["F", "2i", 0.1997, 0.9326, 0.7226], ["F", "2i", 0.2013, 0.3802, 0.6512], ["F", "2i", 0.2542, 0.5098, 0.3481], ["F", "2i", 0.2247, 0.8011, 0.1145], ["F", "2i", 0.3612, 0.3316, 0.0294]], "relaxed_in": "r²SCAN", "starting_structure": "a calculated one from the Materials Project"}, "values": {"highest_mode_slope_cm-1_per_GPa": 4.9, "highest_mode_gruneisen_parameter": 0.27, "least_gruneisen_parameter_of_modes_from_50_cm-1": null, "modes": [{"frequency_cm-1": 48, "symmetry": "Au", "allowed_in": "infrared", "gruneisen_parameter": null, "slope_cm-1_per_GPa": null, "kinetic_energy_and_motion": "F 95%"}, {"frequency_cm-1": 55, "symmetry": "Ag", "allowed_in": "Raman", "gruneisen_parameter": null, "slope_cm-1_per_GPa": null, "kinetic_energy_and_motion": "F 95%"}, {"frequency_cm-1": 71, "symmetry": "Au", "allowed_in": "infrared", "gruneisen_parameter": -0.3, "slope_cm-1_per_GPa": -0.7, "kinetic_energy_and_motion": "Na 68%, F 24%"}, {"frequency_cm-1": 82, "symmetry": "Ag", "allowed_in": "Raman", "gruneisen_parameter": 7.9, "slope_cm-1_per_GPa": 18.8, "kinetic_energy_and_motion": "F 89%"}, {"frequency_cm-1": 98, "symmetry": "Au", "allowed_in": "infrared", "gruneisen_parameter": null, "slope_cm-1_per_GPa": null, "kinetic_energy_and_motion": "F 87%"}, {"frequency_cm-1": 98, "symmetry": "Ag", "allowed_in": "Raman", "gruneisen_parameter": null, "slope_cm-1_per_GPa": null, "kinetic_energy_and_motion": "F 94%"}, {"frequency_cm-1": 114, "symmetry": "Au", "allowed_in": "infrared", "gruneisen_parameter": null, "slope_cm-1_per_GPa": null, "kinetic_energy_and_motion": "F 74%, Cu 17%"}, {"frequency_cm-1": 130, "symmetry": "Au", "allowed_in": "infrared", "gruneisen_parameter": 1.9, "slope_cm-1_per_GPa": 7.3, "kinetic_energy_and_motion": "F 56%, Cu 34%"}, {"frequency_cm-1": 132, "symmetry": "Ag", "allowed_in": "Raman", "gruneisen_parameter": 0.0, "slope_cm-1_per_GPa": -0.1, "kinetic_energy_and_motion": "F 79%, Zr 21%"}, {"frequency_cm-1": 133, "symmetry": "Au", "allowed_in": "infrared", "gruneisen_parameter": 0.8, "slope_cm-1_per_GPa": 3.1, "kinetic_energy_and_motion": "F 60%, Cu 24%"}, {"frequency_cm-1": 149, "symmetry": "Ag", "allowed_in": "Raman", "gruneisen_parameter": 0.5, "slope_cm-1_per_GPa": 2.1, "kinetic_energy_and_motion": "F 96%"}, {"frequency_cm-1": 152, "symmetry": "Au", "allowed_in": "infrared", "gruneisen_parameter": -0.1, "slope_cm-1_per_GPa": -0.4, "kinetic_energy_and_motion": "F 71%, Cu 16%"}, {"frequency_cm-1": 165, "symmetry": "Au", "allowed_in": "infrared", "gruneisen_parameter": 0.3, "slope_cm-1_per_GPa": 1.6, "kinetic_energy_and_motion": "F 75%, Na 18%"}, {"frequency_cm-1": 173, "symmetry": "Ag", "allowed_in": "Raman", "gruneisen_parameter": 0.0, "slope_cm-1_per_GPa": 0.0, "kinetic_energy_and_motion": "F 61%, Zr 39%"}, {"frequency_cm-1": 193, "symmetry": "Ag", "allowed_in": "Raman", "gruneisen_parameter": 1.14, "slope_cm-1_per_GPa": 6.3, "kinetic_energy_and_motion": "F 72%, Zr 28%"}, {"frequency_cm-1": 198, "symmetry": "Au", "allowed_in": "infrared", "gruneisen_parameter": -0.64, "slope_cm-1_per_GPa": -3.7, "kinetic_energy_and_motion": "F 77%, Cu 16%"}, {"frequency_cm-1": 210, "symmetry": "Ag", "allowed_in": "Raman", "gruneisen_parameter": -0.1, "slope_cm-1_per_GPa": -0.6, "kinetic_energy_and_motion": "F 80%, Zr 20%"}, {"frequency_cm-1": 213, "symmetry": "Au", "allowed_in": "infrared", "gruneisen_parameter": 0.33, "slope_cm-1_per_GPa": 2.0, "kinetic_energy_and_motion": "F 63%"}, {"frequency_cm-1": 221, "symmetry": "Ag", "allowed_in": "Raman", "gruneisen_parameter": 1.28, "slope_cm-1_per_GPa": 8.1, "kinetic_energy_and_motion": "F 82%, Zr 18%"}, {"frequency_cm-1": 224, "symmetry": "Au", "allowed_in": "infrared", "gruneisen_parameter": 0.44, "slope_cm-1_per_GPa": 2.8, "kinetic_energy_and_motion": "F 66%, Na 18%"}, {"frequency_cm-1": 235, "symmetry": "Au", "allowed_in": "infrared", "gruneisen_parameter": 0.71, "slope_cm-1_per_GPa": 4.8, "kinetic_energy_and_motion": "F 79%, Cu 15%"}, {"frequency_cm-1": 248, "symmetry": "Au", "allowed_in": "infrared", "gruneisen_parameter": 1.03, "slope_cm-1_per_GPa": 7.3, "kinetic_energy_and_motion": "Na 50%, F 36%"}, {"frequency_cm-1": 251, "symmetry": "Ag", "allowed_in": "Raman", "gruneisen_parameter": 0.8, "slope_cm-1_per_GPa": 5.7, "kinetic_energy_and_motion": "F 87%"}, {"frequency_cm-1": 266, "symmetry": "Au", "allowed_in": "infrared", "gruneisen_parameter": 2.08, "slope_cm-1_per_GPa": 16.0, "kinetic_energy_and_motion": "Na 52%, F 34%"}, {"frequency_cm-1": 275, "symmetry": "Ag", "allowed_in": "Raman", "gruneisen_parameter": 1.33, "slope_cm-1_per_GPa": 10.5, "kinetic_energy_and_motion": "F 90%"}, {"frequency_cm-1": 296, "symmetry": "Au", "allowed_in": "infrared", "gruneisen_parameter": 0.94, "slope_cm-1_per_GPa": 8.0, "kinetic_energy_and_motion": "Cu 40%, F 33%, Zr 15%"}, {"frequency_cm-1": 312, "symmetry": "Au", "allowed_in": "infrared", "gruneisen_parameter": 1.1, "slope_cm-1_per_GPa": 9.8, "kinetic_energy_and_motion": "F 35%, Cu 31%, Zr 20%"}, {"frequency_cm-1": 324, "symmetry": "Ag", "allowed_in": "Raman", "gruneisen_parameter": 0.2, "slope_cm-1_per_GPa": 1.9, "kinetic_energy_and_motion": "Zr 73%, F 27%"}, {"frequency_cm-1": 345, "symmetry": "Au", "allowed_in": "infrared", "gruneisen_parameter": 0.19, "slope_cm-1_per_GPa": 1.9, "kinetic_energy_and_motion": "F 93%"}, {"frequency_cm-1": 378, "symmetry": "Au", "allowed_in": "infrared", "gruneisen_parameter": 0.49, "slope_cm-1_per_GPa": 5.3, "kinetic_energy_and_motion": "F 87%; stretches Zr–F"}, {"frequency_cm-1": 383, "symmetry": "Ag", "allowed_in": "Raman", "gruneisen_parameter": 0.55, "slope_cm-1_per_GPa": 6.1, "kinetic_energy_and_motion": "F 92%; stretches Zr–F"}, {"frequency_cm-1": 414, "symmetry": "Ag", "allowed_in": "Raman", "gruneisen_parameter": 0.45, "slope_cm-1_per_GPa": 5.3, "kinetic_energy_and_motion": "F 97%; stretches Zr–F"}, {"frequency_cm-1": 418, "symmetry": "Au", "allowed_in": "infrared", "gruneisen_parameter": 0.64, "slope_cm-1_per_GPa": 7.7, "kinetic_energy_and_motion": "F 89%; stretches Zr–F"}, {"frequency_cm-1": 462, "symmetry": "Au", "allowed_in": "infrared", "gruneisen_parameter": 0.54, "slope_cm-1_per_GPa": 7.1, "kinetic_energy_and_motion": "F 84%, Zr 15%; stretches Zr–F"}, {"frequency_cm-1": 467, "symmetry": "Ag", "allowed_in": "Raman", "gruneisen_parameter": 0.37, "slope_cm-1_per_GPa": 4.9, "kinetic_energy_and_motion": "F 82%, Zr 18%; stretches Zr–F"}, {"frequency_cm-1": 483, "symmetry": "Au", "allowed_in": "infrared", "gruneisen_parameter": 0.35, "slope_cm-1_per_GPa": 4.9, "kinetic_energy_and_motion": "F 85%; stretches Zr–F"}, {"frequency_cm-1": 504, "symmetry": "Ag", "allowed_in": "Raman", "gruneisen_parameter": 0.13, "slope_cm-1_per_GPa": 1.9, "kinetic_energy_and_motion": "F 95%; stretches Zr–F"}, {"frequency_cm-1": 510, "symmetry": "Au", "allowed_in": "infrared", "gruneisen_parameter": 0.73, "slope_cm-1_per_GPa": 10.7, "kinetic_energy_and_motion": "F 89%; stretches Zr–F and Cu–F"}, {"frequency_cm-1": 554, "symmetry": "Au", "allowed_in": "infrared", "gruneisen_parameter": 0.26, "slope_cm-1_per_GPa": 4.2, "kinetic_energy_and_motion": "F 85%; stretches Zr–F"}, {"frequency_cm-1": 588, "symmetry": "Ag", "allowed_in": "Raman", "gruneisen_parameter": 0.26, "slope_cm-1_per_GPa": 4.4, "kinetic_energy_and_motion": "F 83%, Zr 17%; stretches Zr–F"}, {"frequency_cm-1": 615, "symmetry": "Ag", "allowed_in": "Raman", "gruneisen_parameter": 0.22, "slope_cm-1_per_GPa": 3.8, "kinetic_energy_and_motion": "F 99%; stretches Zr–F"}, {"frequency_cm-1": 632, "symmetry": "Au", "allowed_in": "infrared", "gruneisen_parameter": 0.27, "slope_cm-1_per_GPa": 4.9, "kinetic_energy_and_motion": "F 95%; stretches Zr–F"}], "bulk_modulus_GPa": 35, "percent_change_of_axes_for_1_percent_of_volume": {"a": 0.57, "b": 0.31, "c": 0.13}}, "ground_state": {"method": "r²SCAN", "program": "dft", "energy_above_hull_meV_per_atom": 13, "magnetic_order": "ferromagnetic", "kind_of_order_is_decided_in_this_method": false}, "notes_on_the_results": {"notes": ["The lines at 48, 55, 98, 98 and 114 cm⁻¹ move too unevenly on the two sides to have a single slope. Squeezing and stretching give Grüneisen parameters of −1.01 and −4.53 at 48 cm⁻¹; 10.15 and −1.24 at 55 cm⁻¹; 2.96 and 0.57 at 98 cm⁻¹; 3.77 and 1.53 at 98 cm⁻¹; 0.97 and −0.76 at 114 cm⁻¹. Any other figure for such a line is the mean of the two sides', and counts as no value.", "A separate calculation of its harmonic spectrum, by frozen waves, found no imaginary mode at its own wavevectors.", "The remaining notes are on the crystal's structure and ground state.", "The magnetic order is undecided, since the lowest states are too close to rank with confidence.", "Without a U, the gap in r²SCAN of a compound with moments on an open d shell can be several times too narrow."]}, "run_times": {"this_property": ["r²SCAN relaxation in a fixed cell, 11 runs (15 atoms, 210 k-points, spin-polarised): from 29 s (1 step) to 1.7 min (6 steps) on 16 vCPUs (AMD EPYC), summing to 11 min.", "r²SCAN finite-difference Γ-point phonons with their ground state, 3 runs (15 atoms, 75 k-points, spin-polarised): 5.0 to 5.5 min each on 16 vCPUs (Intel Xeon), summing to 16 min.", "Together these used 7.3 vCPU-hours."]}}